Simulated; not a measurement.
{"subject": "A step of wet etching: the Si–N bond of SiCl(OH)₂–NHSiH₃, attacked in water by H₃O⁺ (hydrolysis), with 3 further water molecules", "context": "The cluster is a free molecule that stands for one site of nitride with leftover Cl, with no lattice to hold it. The etchant is met in acid baths. Clusters and etchants are crossed systematically, so this needn't be a workable etch, and one step's rate isn't a film's etch rate.", "cluster_smiles": "O[Si:1](O)(Cl)[NH:2][SiH3]", "etchant_smiles": "[OH3+:3]", "numbered_atoms": "1 is the centre, 2 leaves it, and 3 or an atom like it attacks. Protons on N, O, S and halogens are free to move, so the names are of the starting forms.", "total_charge": 1, "method": {"search": "A learned potential (OrbMol-v2), with a correction for the solvent that we fitted to DFT, searched at random for the complexes, intermediates and saddles, with protons passing directly or by way of the other molecules. It kept only paths on which the named etchant breaks the named bond, though a water may bind the centre too, and which leave the cluster's other bonds whole. So an attack by another of the molecules, on another bond or on a capping group may be faster. Most of that search ran on a quicker network that we taught to copy the potential, which then refined the lowest. All structures are closed shells, so no path by way of radicals, or of the solid's own electrons and holes, was searched.", "structures_and_vibrations": "B3LYP-D4 in PySCF, in a C-PCM continuum of water with SMD's radii (but at least 2 Å for metals), then converged the lowest candidates, followed each saddle downhill to both its ends by relaxations in short steps, and gave the vibrations, by differences of its forces. Its basis is def2-SVP on H to F, and def2-TZVP on heavier atoms without the main groups' f functions, with diffuse functions on N, chalcogens and halogens. Every structure, vibration and energy here is from DFT or beyond. ", "energies": "Final energies are single points by PySCF, in the def2-TZVPD basis with density fitting, in SMD's continuum of water at 25 °C, with SMD18's radii for Br and I and at least 2 Å for each metal. Elements past Kr have def2's scalar-relativistic core potentials, and there is no other relativity, no spin–orbit coupling and no counterpoise correction. The second continuum is C-PCM, with 1.2 times the van der Waals radii (1.32 Å for H, and at least 2.4 Å for metals) and no surface tensions. The values in a vacuum are on the same structures. There most ions with two or more negative charges don't bind their last electrons, which only the basis holds in. CCSD(T) is a composite estimate of its basis limit in a vacuum, with ωB97M-V's solvation energy added: Hartree–Fock in quadruple zeta, MP2's correlation extrapolated from triple and quadruple zeta (both by PySCF), and Psi4's DLPNO-CCSD(T) less its local MP2 in triple zeta, with its normal cut-offs, but for a tight one on pairs and looser ones on triples. The bases are jun-cc-pV(n+d)Z for H, B to F and Al to Cl, cc-pwCVnZ for the d block, and aug-cc-pwCVnZ less its highest diffuse shell for the heavier p block, with core potentials from Cu on. The d block's outer cores and the heavier p block's d shells are correlated, and other cores are frozen. On 14 small reactions of ours, the local approximation was 0.014 eV (0.6% of their mean size) from canonical CCSD(T) on average, and at most 0.04 eV (3%), and bound every complex a little too weakly.", "charges_and_bond_orders": "Charges, Wiberg's bond orders (both in intrinsic atomic orbitals) and frontier levels are ωB97M-V's in SMD. Atoms are numbered by their lines in that point's own structure, and angles are in degrees.", "free_energies": "A free energy adds to each method's energy the zero-point and thermal terms of a rigid rotor and harmonic oscillator, with Grimme's free-rotor entropy for soft modes, at 1 mol/L. Each state is the lowest arrangement that was found for it, with no symmetry number or entropy of conformers, so values are for one bond. Changes of conformer and of hydrogen bonds, the moves of protons away from an intermediate's centre or within the reactants' and products' complexes, and a metal's uptake of water are all taken to be fast.", "barriers_and_rates": "The barrier is the largest rise in free energy along the path, from the separate reactants, their complex, or any intermediate that is reached before that rise's top. B3LYP-D4, with estimated thermal terms, judges which minima off the path are so reached. But where such a minimum seemed deep enough to raise the barrier, and its way in lay within about 30 kJ/mol of that top, ωB97M-V at 25 °C settles it for all methods. Every method's barrier is along the path that is lowest by ωB97M-V, which needn't be its own lowest. Rates are Eyring's, with no tunnelling or recrossing. The continuum is that of pure water at 25 °C at every temperature, which is a rough stand-in for a hot or concentrated bath, and its own entropy is counted in the energy. Bringing molecules together costs a gas's entropy here, so a barrier from the separate reactants probably grows too fast with temperature, by roughly 15 kJ/mol in 100 K, and these rates give no reliable activation energy."}, "known_errors": "These calculations missed their check against measurements, in every method. On 31 measured rates of molecules in water, ωB97M-V's barriers are 13 kJ/mol (17%) off on average, which is over a hundredfold in rate. It orders 49 of 53 clearly different pairs of molecules' rates rightly, but its differences are about as far off as the measured ones are large. Against 19 etch rates of Si, Ge and their compounds, each taken as one site's barrier, it's 27 kJ/mol (30%) off, and orders only 16 of 21 clear pairs rightly, so it doesn't predict selectivities. Its 22 activation energies are 30 kJ/mol (51%) too low on average. No molecule tested an oxidation, fluoride's attack on Si, or any bond of Si or Ge but Si–O, and nothing tested HfO₂, ZrO₂, a low-k film or any III–V compound but AlN. For Si–N bonds, ωB97M-V's barriers are 38 kJ/mol (40%) too low on average against six etch rates of silicon nitride, and they wrongly make it faster than silica in dilute HF. Water's own path also runs in such a bath, so a barrier above water's doesn't mean that this etchant slows the step. In our own tests, three new searches in place of the one, with an earlier and less thorough way of following them up, moved 102 barriers by 4 kJ/mol (6%) on average, 13 of them by over 10, and by at most 26. Converging and vibrating the structures again in a triple-zeta basis on every atom moved 21 smaller cases' barriers by 1.2 kJ/mol (1.4%) on average, and by at most 4. The forces leave out the grid's response. Adding it, on a finer grid, moved 34 structures' free energies by 0.3 kJ/mol on average (0.4% of a typical barrier), and by at most 3.", "separate_reactants": {"about": "The zero of every level is the cluster alone at 1 mol/L, and the etchant together with its waters at 1 mol/L, each in the continuum.", "cluster": {"centre": "Si2", "centre's_charge": 1.75, "centre's_neighbours": [{"atoms": "Si2–N5", "group": "NH(Si), which leaves", "length_ang": 1.688, "bond_order": 0.81, "charge": -1.21, "hydrogen_bonds_accepted": 0}, {"atoms": "Si2–O1", "group": "OH", "length_ang": 1.632, "bond_order": 0.75, "charge": -0.9, "hydrogen_bonds_accepted": 0, "angle_from_the_leaving_atom": 106}, {"atoms": "Si2–O3", "group": "OH", "length_ang": 1.631, "bond_order": 0.77, "charge": -0.9, "hydrogen_bonds_accepted": 0, "angle_from_the_leaving_atom": 108}, {"atoms": "Si2–Cl4", "group": "Cl", "length_ang": 2.092, "bond_order": 0.81, "charge": -0.4, "hydrogen_bonds_accepted": 0, "angle_from_the_leaving_atom": 114}], "highest_filled_eV": -10.104, "lowest_empty_eV": 0.615}, "etchant_with_its_waters": {"molecules": "H₃O⁺ + 3 H₂O", "highest_filled_eV": -12.24, "imaginary_modes_counted_as_real_per_cm": ["30i"]}}, "mechanism": "associative: the centre takes a new group, and the bond breaks afterwards", "lowest_path_found": [{"point": "the reactants' complex", "molecules": "Si₂H₆NO₂Cl + H₃O⁺ + 3 H₂O", "free_energy_at_25_C_kJ_per_mol": {"ωB97M-V": 36.5, "PBE0-D3(BJ)": 27.6, "r²SCAN-D4": 29.4, "LC-ωPBE-D3(BJ)": 35.7, "CCSD(T)": 39.0, "ωB97M-V in C-PCM": 40.4}, "energy_without_thermal_terms_by_ωB97M-V_kJ_per_mol": -36.5, "centre": "Si2", "centre's_charge": 1.74, "centre's_neighbours": [{"atoms": "Si2–N5", "group": "NH(Si), which leaves", "length_ang": 1.711, "bond_order": 0.77, "charge": -1.19, "hydrogen_bonds_accepted": 1}, {"atoms": "Si2–O1", "group": "OH", "length_ang": 1.615, "bond_order": 0.81, "charge": -0.91, "hydrogen_bonds_accepted": 0, "angle_from_the_leaving_atom": 114}, {"atoms": "Si2–O3", "group": "OH", "length_ang": 1.641, "bond_order": 0.73, "charge": -0.87, "hydrogen_bonds_accepted": 1, "angle_from_the_leaving_atom": 104}, {"atoms": "Si2–Cl4", "group": "Cl", "length_ang": 2.08, "bond_order": 0.84, "charge": -0.38, "hydrogen_bonds_accepted": 0, "angle_from_the_leaving_atom": 111}]}, {"point": "saddle 1", "what": "Between the two ends of its descents, Si2–O9 forms.", "unstable_mode_per_cm": "131i", "that_mode_mostly_changes": ["Si2–O9"], "free_energy_at_25_C_kJ_per_mol": {"ωB97M-V": 54.2, "PBE0-D3(BJ)": 57.7, "r²SCAN-D4": 56.6, "LC-ωPBE-D3(BJ)": 57.4, "CCSD(T)": 56.3, "ωB97M-V in C-PCM": 49.5}, "energy_without_thermal_terms_by_ωB97M-V_kJ_per_mol": -21.2, "centre": "Si2", "centre's_charge": 1.7, "centre's_neighbours": [{"atoms": "Si2–N5", "group": "NH₂(Si), which leaves", "length_ang": 1.849, "bond_order": 0.55, "charge": -0.95, "hydrogen_bonds_accepted": 0}, {"atoms": "Si2–O1", "group": "OH", "length_ang": 1.621, "bond_order": 0.78, "charge": -0.88, "hydrogen_bonds_accepted": 1, "angle_from_the_leaving_atom": 95}, {"atoms": "Si2–O3", "group": "OH", "length_ang": 1.626, "bond_order": 0.79, "charge": -0.89, "hydrogen_bonds_accepted": 0, "angle_from_the_leaving_atom": 95}, {"atoms": "Si2–Cl4", "group": "Cl", "length_ang": 2.07, "bond_order": 0.85, "charge": -0.35, "hydrogen_bonds_accepted": 0, "angle_from_the_leaving_atom": 99}, {"atoms": "Si2–O9", "group": "OH₂", "length_ang": 2.342, "bond_order": 0.21, "charge": -0.73, "hydrogen_bonds_accepted": 0, "angle_from_the_leaving_atom": 175}]}, {"point": "intermediate 1", "what": "an adduct", "molecules": "Si₂H₉NO₃Cl⁺ + 3 H₂O", "free_energy_at_25_C_kJ_per_mol": {"ωB97M-V": 31.4, "PBE0-D3(BJ)": 34.9, "r²SCAN-D4": 30.7, "LC-ωPBE-D3(BJ)": 34.1, "CCSD(T)": 32.0, "ωB97M-V in C-PCM": 29.1}, "energy_without_thermal_terms_by_ωB97M-V_kJ_per_mol": -53.3, "centre": "Si2", "centre's_charge": 1.7, "centre's_neighbours": [{"atoms": "Si2–N5", "group": "NH₂(Si), which leaves", "length_ang": 1.94, "bond_order": 0.46, "charge": -0.93, "hydrogen_bonds_accepted": 0}, {"atoms": "Si2–O1", "group": "OH", "length_ang": 1.648, "bond_order": 0.74, "charge": -0.9, "hydrogen_bonds_accepted": 0, "angle_from_the_leaving_atom": 88}, {"atoms": "Si2–O3", "group": "OH", "length_ang": 1.638, "bond_order": 0.76, "charge": -0.91, "hydrogen_bonds_accepted": 0, "angle_from_the_leaving_atom": 88}, {"atoms": "Si2–Cl4", "group": "Cl", "length_ang": 2.115, "bond_order": 0.78, "charge": -0.4, "hydrogen_bonds_accepted": 0, "angle_from_the_leaving_atom": 91}, {"atoms": "Si2–O10", "group": "OH₂", "length_ang": 1.867, "bond_order": 0.45, "charge": -0.71, "hydrogen_bonds_accepted": 0, "angle_from_the_leaving_atom": 178}]}, {"point": "saddle 2", "what": "Between the two ends of its descents, H24 moves from O10 to O7.", "unstable_mode_per_cm": "491i", "that_mode_mostly_changes": ["O10–H24", "O7–H24"], "free_energy_at_25_C_kJ_per_mol": {"ωB97M-V": 38.1, "PBE0-D3(BJ)": 36.6, "r²SCAN-D4": 30.4, "LC-ωPBE-D3(BJ)": 36.5, "CCSD(T)": 41.4, "ωB97M-V in C-PCM": 35.8}, "energy_without_thermal_terms_by_ωB97M-V_kJ_per_mol": -35.2, "centre": "Si2", "centre's_charge": 1.71, "centre's_neighbours": [{"atoms": "Si2–N5", "group": "NH₂(Si), which leaves", "length_ang": 1.987, "bond_order": 0.44, "charge": -0.93, "hydrogen_bonds_accepted": 0}, {"atoms": "Si2–O1", "group": "OH", "length_ang": 1.656, "bond_order": 0.73, "charge": -0.89, "hydrogen_bonds_accepted": 0, "angle_from_the_leaving_atom": 85}, {"atoms": "Si2–O3", "group": "OH", "length_ang": 1.644, "bond_order": 0.74, "charge": -0.89, "hydrogen_bonds_accepted": 1, "angle_from_the_leaving_atom": 92}, {"atoms": "Si2–Cl4", "group": "Cl", "length_ang": 2.132, "bond_order": 0.76, "charge": -0.42, "hydrogen_bonds_accepted": 0, "angle_from_the_leaving_atom": 88}, {"atoms": "Si2–O10", "group": "OH", "length_ang": 1.789, "bond_order": 0.52, "charge": -0.77, "hydrogen_bonds_accepted": 1, "angle_from_the_leaving_atom": 178}], "other_changing_bonds": [{"atoms": "O7–H24", "length_ang": 1.202, "bond_order": 0.42}, {"atoms": "O10–H24", "length_ang": 1.213, "bond_order": 0.41}], "other_imaginary_modes_counted_as_real_per_cm": ["12i"]}, {"point": "intermediate 2", "what": "an adduct", "molecules": "Si₂H₈NO₃Cl + H₃O⁺ + 2 H₂O", "free_energy_at_25_C_kJ_per_mol": {"ωB97M-V": 13.1, "PBE0-D3(BJ)": 10.1, "r²SCAN-D4": 6.6, "LC-ωPBE-D3(BJ)": 12.1, "CCSD(T)": 19.5, "ωB97M-V in C-PCM": 22.3}, "energy_without_thermal_terms_by_ωB97M-V_kJ_per_mol": -71.3, "centre": "Si2", "centre's_charge": 1.75, "centre's_neighbours": [{"atoms": "Si2–N5", "group": "NH₂(Si), which leaves", "length_ang": 1.93, "bond_order": 0.45, "charge": -0.93, "hydrogen_bonds_accepted": 0}, {"atoms": "Si2–O1", "group": "OH", "length_ang": 1.663, "bond_order": 0.7, "charge": -0.87, "hydrogen_bonds_accepted": 1, "angle_from_the_leaving_atom": 89}, {"atoms": "Si2–O3", "group": "OH", "length_ang": 1.651, "bond_order": 0.74, "charge": -0.89, "hydrogen_bonds_accepted": 0, "angle_from_the_leaving_atom": 88}, {"atoms": "Si2–Cl4", "group": "Cl", "length_ang": 2.328, "bond_order": 0.56, "charge": -0.56, "hydrogen_bonds_accepted": 0, "angle_from_the_leaving_atom": 180}, {"atoms": "Si2–O9", "group": "OH", "length_ang": 1.664, "bond_order": 0.7, "charge": -0.87, "hydrogen_bonds_accepted": 1, "angle_from_the_leaving_atom": 89}]}, {"point": "saddle 3", "what": "Between the two ends of its descents, Si2–N5 breaks.", "unstable_mode_per_cm": "114i", "that_mode_mostly_changes": ["Si2–N5"], "free_energy_at_25_C_kJ_per_mol": {"ωB97M-V": 39.3, "PBE0-D3(BJ)": 41.2, "r²SCAN-D4": 35.5, "LC-ωPBE-D3(BJ)": 44.2, "CCSD(T)": 45.1, "ωB97M-V in C-PCM": 49.8}, "energy_without_thermal_terms_by_ωB97M-V_kJ_per_mol": -34.5, "centre": "Si2", "centre's_charge": 1.77, "centre's_neighbours": [{"atoms": "Si2–N5", "group": "NH₂(Si), which leaves", "length_ang": 2.666, "bond_order": 0.13, "charge": -0.99, "hydrogen_bonds_accepted": 0}, {"atoms": "Si2–O1", "group": "OH", "length_ang": 1.649, "bond_order": 0.71, "charge": -0.86, "hydrogen_bonds_accepted": 1, "angle_from_the_leaving_atom": 77}, {"atoms": "Si2–O3", "group": "OH", "length_ang": 1.627, "bond_order": 0.78, "charge": -0.89, "hydrogen_bonds_accepted": 0, "angle_from_the_leaving_atom": 82}, {"atoms": "Si2–Cl4", "group": "Cl", "length_ang": 2.109, "bond_order": 0.8, "charge": -0.41, "hydrogen_bonds_accepted": 0, "angle_from_the_leaving_atom": 179}, {"atoms": "Si2–O10", "group": "OH", "length_ang": 1.641, "bond_order": 0.73, "charge": -0.87, "hydrogen_bonds_accepted": 1, "angle_from_the_leaving_atom": 76}]}, {"point": "the products' complex", "molecules": "SiH₃O₃Cl + SiH₆N⁺ + 3 H₂O", "free_energy_at_25_C_kJ_per_mol": {"ωB97M-V": -26.0, "PBE0-D3(BJ)": -26.5, "r²SCAN-D4": -29.4, "LC-ωPBE-D3(BJ)": -23.0, "CCSD(T)": -26.0, "ωB97M-V in C-PCM": -35.8}, "energy_without_thermal_terms_by_ωB97M-V_kJ_per_mol": -102.0, "centre": "Si2", "centre's_charge": 1.77, "centre's_neighbours": [{"atoms": "Si2–N5", "group": "NH₃(Si), which leaves", "length_ang": 3.622, "bond_order": 0, "charge": -0.79, "hydrogen_bonds_accepted": 0}, {"atoms": "Si2–O1", "group": "OH", "length_ang": 1.617, "bond_order": 0.77, "charge": -0.92, "hydrogen_bonds_accepted": 0}, {"atoms": "Si2–O3", "group": "OH", "length_ang": 1.641, "bond_order": 0.72, "charge": -0.89, "hydrogen_bonds_accepted": 1}, {"atoms": "Si2–Cl4", "group": "Cl", "length_ang": 2.071, "bond_order": 0.84, "charge": -0.38, "hydrogen_bonds_accepted": 0}, {"atoms": "Si2–O10", "group": "OH", "length_ang": 1.614, "bond_order": 0.81, "charge": -0.93, "hydrogen_bonds_accepted": 0}]}], "barrier": {"at_25_C_kJ_per_mol": {"ωB97M-V": 54.2, "PBE0-D3(BJ)": 57.7, "r²SCAN-D4": 56.6, "LC-ωPBE-D3(BJ)": 57.4, "CCSD(T)": 56.3, "ωB97M-V in C-PCM": 49.8}, "range_over_the_methods_kJ_per_mol": 7.9, "that_range_as_percent_of_ωB97M-V's_barrier": 15, "by_ωB97M-V_it_runs": "from the separate reactants to saddle 1", "its_parts_by_ωB97M-V_kJ_per_mol": {"energy_in_a_vacuum": -73.3, "the_continuum": 52.0, "zero_point_energy": 17.5, "thermal_enthalpy": -3.6, "minus_T_times_entropy": 61.5}, "the_same_rise_by_the_structures'_B3LYP-D4_kJ_per_mol": 61.5}, "rates": [{"celsius": 25, "barrier_by_ωB97M-V_kJ_per_mol": 54.2, "log10_of_the_rate_per_second_with_1_mol_per_L_of_etchant": {"ωB97M-V": 3.3, "PBE0-D3(BJ)": 2.7, "r²SCAN-D4": 2.9, "LC-ωPBE-D3(BJ)": 2.7, "CCSD(T)": 2.9, "ωB97M-V in C-PCM": 4.1}, "log10_of_the_dilute_rate_constant_from_the_separate_reactants_by_ωB97M-V_L_per_mol_s": 3.3}, {"celsius": 80, "barrier_by_ωB97M-V_kJ_per_mol": 65.0, "log10_of_the_rate_per_second_with_1_mol_per_L_of_etchant": {"ωB97M-V": 3.2, "PBE0-D3(BJ)": 2.7, "r²SCAN-D4": 2.9, "LC-ωPBE-D3(BJ)": 2.8, "CCSD(T)": 2.9, "ωB97M-V in C-PCM": 3.8}}, {"celsius": 160, "barrier_by_ωB97M-V_kJ_per_mol": 80.7, "log10_of_the_rate_per_second_with_1_mol_per_L_of_etchant": {"ωB97M-V": 3.2, "PBE0-D3(BJ)": 2.8, "r²SCAN-D4": 2.9, "LC-ωPBE-D3(BJ)": 2.8, "CCSD(T)": 3.0, "ωB97M-V in C-PCM": 3.6}}], "another_path": {"mechanism": "associative: the centre takes a new group, and the bond breaks afterwards", "points": ["the reactants' complex", {"point": "saddle 4", "what": "Between the two ends of its descents, Si2–O10 forms.", "unstable_mode_per_cm": "100i", "that_mode_mostly_changes": ["Si2–O10"], "free_energy_at_25_C_kJ_per_mol": {"ωB97M-V": 65.8, "PBE0-D3(BJ)": 68.9, "r²SCAN-D4": 65.7, "LC-ωPBE-D3(BJ)": 72.6, "CCSD(T)": 71.4, "ωB97M-V in C-PCM": 67.9}, "energy_without_thermal_terms_by_ωB97M-V_kJ_per_mol": -10.4, "centre": "Si2", "centre's_charge": 1.72, "centre's_neighbours": [{"atoms": "Si2–N5", "group": "NH(Si), which leaves", "length_ang": 1.696, "bond_order": 0.83, "charge": -1.19, "hydrogen_bonds_accepted": 0}, {"atoms": "Si2–O1", "group": "OH", "length_ang": 1.658, "bond_order": 0.69, "charge": -0.85, "hydrogen_bonds_accepted": 1, "angle_from_the_leaving_atom": 118}, {"atoms": "Si2–O3", "group": "OH", "length_ang": 1.65, "bond_order": 0.72, "charge": -0.87, "hydrogen_bonds_accepted": 1, "angle_from_the_leaving_atom": 120}, {"atoms": "Si2–Cl4", "group": "Cl", "length_ang": 2.131, "bond_order": 0.78, "charge": -0.42, "hydrogen_bonds_accepted": 0, "angle_from_the_leaving_atom": 101}, {"atoms": "Si2–O10", "group": "OH₂", "length_ang": 2.454, "bond_order": 0.14, "charge": -0.72, "hydrogen_bonds_accepted": 0, "angle_from_the_leaving_atom": 79}]}, {"point": "intermediate 3", "what": "an adduct", "molecules": "Si₂H₈NO₃Cl + H₃O⁺ + 2 H₂O", "free_energy_at_25_C_kJ_per_mol": {"ωB97M-V": 59.2, "PBE0-D3(BJ)": 60.0, "r²SCAN-D4": 56.7, "LC-ωPBE-D3(BJ)": 63.8, "CCSD(T)": 65.3, "ωB97M-V in C-PCM": 68.3}, "energy_without_thermal_terms_by_ωB97M-V_kJ_per_mol": -25.3, "centre": "Si2", "centre's_charge": 1.72, "centre's_neighbours": [{"atoms": "Si2–N5", "group": "NH(Si), which leaves", "length_ang": 1.707, "bond_order": 0.82, "charge": -1.18, "hydrogen_bonds_accepted": 0}, {"atoms": "Si2–O1", "group": "OH", "length_ang": 1.678, "bond_order": 0.67, "charge": -0.86, "hydrogen_bonds_accepted": 1, "angle_from_the_leaving_atom": 121}, {"atoms": "Si2–O3", "group": "OH", "length_ang": 1.669, "bond_order": 0.7, "charge": -0.88, "hydrogen_bonds_accepted": 1, "angle_from_the_leaving_atom": 123}, {"atoms": "Si2–Cl4", "group": "Cl", "length_ang": 2.258, "bond_order": 0.62, "charge": -0.52, "hydrogen_bonds_accepted": 0, "angle_from_the_leaving_atom": 94}, {"atoms": "Si2–O10", "group": "OH₂", "length_ang": 1.932, "bond_order": 0.36, "charge": -0.68, "hydrogen_bonds_accepted": 0, "angle_from_the_leaving_atom": 88}]}, {"point": "saddle 5", "what": "Between the two ends of its descents, H24 moves from O10 to N5.", "unstable_mode_per_cm": "905i", "that_mode_mostly_changes": ["N5–H24", "O10–H24"], "free_energy_at_25_C_kJ_per_mol": {"ωB97M-V": 58.4, "PBE0-D3(BJ)": 54.0, "r²SCAN-D4": 50.6, "LC-ωPBE-D3(BJ)": 56.8, "CCSD(T)": 64.5, "ωB97M-V in C-PCM": 62.6}, "energy_without_thermal_terms_by_ωB97M-V_kJ_per_mol": -12.4, "note": "By ωB97M-V, with the thermal terms, it lies under a neighbouring minimum, and so is no barrier from that side.", "centre": "Si2", "centre's_charge": 1.74, "centre's_neighbours": [{"atoms": "Si2–N5", "group": "NH(Si), which leaves", "length_ang": 1.788, "bond_order": 0.64, "charge": -1.08, "hydrogen_bonds_accepted": 1}, {"atoms": "Si2–O1", "group": "OH", "length_ang": 1.647, "bond_order": 0.76, "charge": -0.89, "hydrogen_bonds_accepted": 0, "angle_from_the_leaving_atom": 116}, {"atoms": "Si2–O3", "group": "OH", "length_ang": 1.645, "bond_order": 0.76, "charge": -0.89, "hydrogen_bonds_accepted": 0, "angle_from_the_leaving_atom": 120}, {"atoms": "Si2–Cl4", "group": "Cl", "length_ang": 2.264, "bond_order": 0.62, "charge": -0.52, "hydrogen_bonds_accepted": 0, "angle_from_the_leaving_atom": 93}, {"atoms": "Si2–O8", "group": "OH₂", "length_ang": 1.899, "bond_order": 0.38, "charge": -0.69, "hydrogen_bonds_accepted": 0, "angle_from_the_leaving_atom": 86}], "other_changing_bonds": [{"atoms": "N5–H24", "length_ang": 1.315, "bond_order": 0.4}, {"atoms": "O10–H24", "length_ang": 1.207, "bond_order": 0.43}]}, "intermediate 1", "saddle 2", "intermediate 2", "saddle 3", "the products' complex"], "barrier_at_25_C_kJ_per_mol": {"ωB97M-V": 65.8, "PBE0-D3(BJ)": 68.9, "r²SCAN-D4": 65.7, "LC-ωPBE-D3(BJ)": 72.6, "CCSD(T)": 71.4, "ωB97M-V in C-PCM": 68.3}}, "net_reaction": {"about": "That bond's reaction with the neutral reagent, between separate molecules in the continuum with no explicit water, each at 1 mol/L but for water, which is pure. Against eight measured equilibria, ωB97M-V's net reactions are 28 kJ/mol (109%) too favourable for the four in which HF replaces a borate's OH, and 6 (47%) off on average for the rest.", "smiles": "O + O[Si](O)(Cl)N[SiH3] >> N[SiH3] + O[Si](O)(O)Cl", "free_energy_at_25_C_kJ_per_mol": {"ωB97M-V": -34.1, "PBE0-D3(BJ)": -31.5, "r²SCAN-D4": -37.3, "LC-ωPBE-D3(BJ)": -29.9, "CCSD(T)": -32.8, "ωB97M-V in C-PCM": -38.2}, "energy_without_thermal_terms_by_ωB97M-V_kJ_per_mol": -19.5}, "other_saddles_or_held_points": {"about": "These are the structures' own B3LYP-D4 energies, with no thermal terms, above the reactants' complex. None is on the paths above.", "list": [{"between": ["the products' complex", "intermediate 1"], "is_a_saddle": true, "energy_kJ_per_mol": 38.1, "changing_bonds_ang": ["Si–N 2.48", "O–H 1.46", "O–H 1.05"]}]}, "starts_in_the_search": 9574, "series": ["Si(OH)₂R–NHSiH₃, in which what changes is the group R on the centre", "SiCl(OH)₂–NHSiH₃ with each etchant"], "structures_ang": {"the separate cluster": ["O 1.765 0.213 0.268", "Si 0.550 0.442 -0.798", "O 0.817 -0.125 -2.304", "Cl 0.283 2.509 -0.977", "N -0.790 -0.360 -0.156", "Si -1.158 -0.735 1.505", "H 2.536 0.800 0.277", "H 1.335 0.393 -2.939", "H -1.511 -0.622 -0.831", "H -2.620 -0.955 1.602", "H -0.752 0.394 2.377", "H -0.455 -1.956 1.975"], "the reactants' complex": ["O 1.076 0.839 1.881", "Si -0.324 0.034 1.837", "O -0.219 -1.500 1.264", "Cl -0.936 -0.039 3.823", "N -1.525 0.760 0.857", "Si -2.941 -0.047 0.189", "O 0.241 -2.163 -1.397", "O 3.065 0.381 0.095", "O -0.281 1.750 -1.606", "O 1.501 -0.028 -1.979", "H 1.787 0.687 1.207", "H 0.212 -2.191 1.793", "H -1.715 1.734 1.113", "H -3.838 1.016 -0.316", "H -3.647 -0.861 1.209", "H -2.519 -0.934 -0.919", "H 0.805 0.728 -1.869", "H -0.603 -2.213 -1.872", "H -0.001 -1.997 -0.457", "H 3.616 -0.373 0.363", "H 3.680 1.127 -0.008", "H -0.676 1.467 -0.748", "H 0.080 2.636 -1.444", "H 0.997 -0.912 -1.786", "H 2.164 0.099 -1.230"], "saddle 1": ["O 0.781 0.056 0.100", "Si -0.436 1.082 0.407", "O -0.502 2.599 -0.173", "Cl -1.552 0.706 2.110", "N -1.586 0.366 -0.851", "Si -0.907 0.074 -2.530", "O 0.276 -2.736 0.380", "O 3.112 0.349 1.366", "O 1.082 2.111 1.864", "O -2.378 -2.188 -0.037", "H 1.674 0.123 0.533", "H 0.046 3.261 0.276", "H -1.958 -0.566 -0.515", "H -0.232 -1.233 -2.477", "H 0.016 1.181 -2.835", "H -2.074 0.061 -3.432", "H 0.545 -1.807 0.228", "H -2.417 0.970 -0.919", "H 0.702 -3.240 -0.330", "H 3.385 -0.366 1.964", "H 3.903 0.579 0.851", "H 0.787 2.229 2.781", "H 1.937 1.628 1.913", "H -1.461 -2.532 0.098", "H -2.742 -2.708 -0.770"], "intermediate 1": ["O -0.773 -1.788 -1.294", "Si -0.974 -0.590 -0.180", "O 0.117 -0.228 0.987", "Cl -2.804 0.471 -0.180", "N -1.707 -1.929 1.018", "Si -0.501 -3.043 1.813", "O 2.239 0.394 -1.756", "O -0.218 3.186 -0.599", "O 1.906 1.797 0.583", "O -0.297 0.661 -1.388", "H -0.460 -1.538 -2.176", "H 0.784 0.491 0.857", "H -2.412 -2.476 0.507", "H -0.094 -2.400 3.074", "H -1.217 -4.311 2.068", "H 0.624 -3.247 0.887", "H 2.444 0.931 -0.958", "H -2.237 -1.452 1.759", "H 2.610 0.884 -2.507", "H -0.951 3.524 -0.059", "H -0.091 3.843 -1.303", "H 1.286 2.499 0.290", "H 2.410 2.166 1.325", "H -0.369 1.629 -1.128", "H 0.686 0.526 -1.638"], "saddle 2": ["O 1.434 -0.769 -1.800", "Si 0.964 -0.460 -0.242", "O -0.304 0.489 0.198", "Cl 1.957 -1.511 1.325", "N -0.216 -2.040 -0.479", "Si -1.228 -2.090 -1.990", "O 2.047 2.511 1.753", "O -0.527 2.793 1.668", "O -2.740 -0.590 0.392", "O 2.061 0.945 -0.084", "H 2.027 -0.132 -2.226", "H -1.214 0.100 0.291", "H 0.389 -2.871 -0.473", "H -2.420 -2.912 -1.696", "H -0.401 -2.731 -3.028", "H -1.599 -0.711 -2.352", "H 2.309 2.079 2.584", "H -0.813 -2.150 0.349", "H -0.543 2.008 1.068", "H -0.826 3.541 1.127", "H 1.064 2.747 1.838", "H -3.422 -0.064 -0.056", "H -3.054 -0.684 1.305", "H 2.068 1.706 0.861", "H 2.987 0.794 -0.334"], "intermediate 2": ["O -0.585 1.601 -0.539", "Si 1.020 1.196 -0.705", "O 2.183 1.999 0.149", "Cl 1.243 2.656 -2.505", "N 0.841 -0.008 0.792", "Si 0.722 0.722 2.455", "O 0.010 -2.460 -1.629", "O -2.644 0.015 0.299", "O 1.414 -0.102 -1.667", "O -1.874 -2.353 0.017", "H -0.915 2.270 -1.158", "H 2.567 2.781 -0.274", "H 0.034 -0.623 0.626", "H -0.016 -0.255 3.283", "H -0.018 1.991 2.348", "H 2.099 0.904 2.945", "H -0.321 -2.624 -2.527", "H 0.521 -1.615 -1.680", "H -1.079 -2.380 -0.677", "H -1.928 0.632 0.007", "H -2.820 0.236 1.227", "H 1.650 -0.644 0.773", "H 1.625 0.111 -2.590", "H -2.187 -1.354 0.163", "H -1.543 -2.695 0.867"], "saddle 3": ["O 1.014 0.906 -1.144", "Si 1.992 -0.410 -0.977", "O 3.179 -0.351 0.134", "Cl 3.177 -0.324 -2.720", "N 0.477 -0.508 1.214", "Si 0.514 0.867 2.297", "O -2.730 1.345 1.038", "O -1.625 -1.812 -1.319", "O -1.642 0.718 -1.203", "O 1.157 -1.813 -1.145", "H 1.293 1.584 -1.783", "H 2.953 -0.454 1.070", "H 0.742 -1.395 1.650", "H -0.392 0.739 3.468", "H 0.148 2.080 1.535", "H 1.909 0.977 2.792", "H -3.698 1.286 0.978", "H -2.551 2.262 1.303", "H -0.428 -0.663 0.766", "H -0.658 0.894 -1.155", "H -0.649 -1.947 -1.292", "H -2.066 0.997 -0.311", "H -1.720 -0.317 -1.281", "H 1.523 -2.480 -1.749", "H -1.919 -2.184 -2.166"], "the products' complex": ["O -0.376 0.739 1.364", "Si -1.487 -0.419 1.564", "O -2.414 -0.276 0.218", "Cl -2.649 0.005 3.225", "N -0.607 0.914 -1.686", "Si -0.317 2.620 -1.068", "O 2.249 0.215 1.428", "O 1.598 -0.715 -1.088", "O 0.369 -3.008 -0.218", "O -0.904 -1.905 1.807", "H 0.591 0.547 1.485", "H -3.187 -0.846 0.085", "H -0.840 0.890 -2.687", "H -1.482 2.987 -0.249", "H -0.228 3.443 -2.291", "H 0.958 2.607 -0.335", "H 2.833 0.982 1.541", "H -1.385 0.446 -1.179", "H 2.568 -0.448 2.062", "H 2.343 -0.770 -1.705", "H 0.239 0.301 -1.549", "H 0.833 -2.238 -0.631", "H -0.240 -3.336 -0.898", "H 1.968 -0.373 -0.240", "H -0.433 -2.361 1.043"], "saddle 4": ["O 1.154 1.215 -0.215", "Si 1.430 0.071 0.953", "O 0.222 0.138 2.076", "Cl 3.072 0.915 2.018", "N 2.078 -1.422 0.480", "Si 1.517 -2.737 -0.519", "O -1.194 2.253 -0.685", "O -1.868 0.365 -2.343", "O -2.135 1.511 1.540", "O -0.481 -0.922 -0.221", "H 1.909 1.759 -0.493", "H 0.491 0.229 3.003", "H 3.026 -1.572 0.828", "H 2.697 -3.642 -0.602", "H 0.408 -3.523 0.071", "H 1.172 -2.335 -1.902", "H -1.665 2.018 0.215", "H -0.244 1.939 -0.540", "H -1.559 1.617 -1.383", "H -2.803 0.124 -2.453", "H -1.505 0.426 -3.242", "H -2.271 2.223 2.185", "H -1.340 1.016 1.851", "H -0.908 -0.524 -1.009", "H -1.203 -1.141 0.386"], "intermediate 3": ["O 1.069 1.234 -0.325", "Si 1.172 -0.040 0.762", "O 0.156 0.080 2.080", "Cl 2.927 0.870 1.853", "N 2.009 -1.473 0.364", "Si 1.509 -2.849 -0.575", "O -1.263 2.353 -0.641", "O -1.659 0.282 -2.230", "O -2.163 1.566 1.581", "O -0.375 -0.760 -0.145", "H 1.813 1.855 -0.301", "H 0.581 0.350 2.908", "H 2.966 -1.521 0.709", "H 2.684 -3.757 -0.620", "H 0.373 -3.584 0.033", "H 1.138 -2.493 -1.966", "H -1.712 2.096 0.270", "H -0.300 2.051 -0.529", "H -1.609 1.708 -1.325", "H -2.521 -0.138 -2.390", "H -1.214 0.311 -3.094", "H -2.301 2.263 2.242", "H -1.389 1.042 1.896", "H -0.786 -0.377 -0.976", "H -1.103 -1.069 0.421"], "saddle 5": ["O 1.631 0.705 0.868", "Si 0.782 1.272 -0.424", "O 1.490 2.024 -1.704", "Cl 0.221 3.207 0.608", "N -0.922 0.739 -0.538", "Si -1.613 0.195 -2.106", "O -0.587 -0.166 3.408", "O 1.208 -0.341 -1.329", "O 0.984 -2.537 0.063", "O -1.187 -1.197 1.057", "H 1.641 1.279 1.648", "H 1.505 2.992 -1.679", "H -1.534 1.450 -0.124", "H -1.477 -1.273 -2.190", "H -3.040 0.582 -2.071", "H -0.921 0.854 -3.232", "H -0.983 -0.842 1.977", "H -1.357 0.135 3.918", "H -0.458 -1.825 0.823", "H 1.193 -1.216 -0.819", "H 1.990 -0.330 -1.907", "H 0.849 -3.352 -0.449", "H 1.719 -2.727 0.669", "H -1.064 -0.266 0.298", "H -0.073 0.639 3.235"]}, "run_times": ["search by a learned potential (OrbMol-v2) plus a model of solvation (25 atoms): 651 s on 32 vCPUs (AMD EPYC).", "convergence of saddles, with the descents to their ends, by B3LYP-D4 in C-PCM water, in PySCF, 7 runs (25 atoms): 538 to 878 s each on 8 vCPUs (AMD EPYC, Intel Xeon).", "relaxation of the lowest candidates by B3LYP-D4 in C-PCM water, in PySCF, 6 runs (25 atoms): 104 to 594 s each on 8 vCPUs (AMD EPYC, Intel Xeon).", "vibrations by B3LYP-D4 in C-PCM water, in PySCF, 10 runs (25 atoms): 491 to 823 s each on 16 vCPUs (AMD EPYC, Intel Xeon).", "def2-TZVPD single points in PySCF, in four functionals in SMD water, and in ωB97M-V also in C-PCM and a vacuum, 19 runs (3 to 25 atoms): 18 to 887 s each on 4 vCPUs (AMD EPYC, Intel Xeon).", "search by a learned potential (OrbMol-v2) plus a model of solvation, 3 runs (12 to 13 atoms): 106 to 310 s each on 16 vCPUs (AMD EPYC, Intel Xeon).", "relaxation of the lowest candidates by B3LYP-D4 in C-PCM water, in PySCF, 5 runs (3 to 13 atoms): 17 to 201 s each on 4 vCPUs (AMD EPYC).", "vibrations by B3LYP-D4 in C-PCM water, in PySCF, 5 runs (3 to 13 atoms): 7 to 288 s each on 4 vCPUs (AMD EPYC, Intel Xeon).", "search by a learned potential (OrbMol-v2) plus a model of solvation, 3 runs (3 to 8 atoms): 10 to 157 s each on 4 vCPUs (AMD EPYC, Intel Xeon)."]}